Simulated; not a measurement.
{"series": "Gases through hexagonal bilayer SiO₂ with no defect", "what_changes": "the gas", "about": "These values are gathered from the members' own records, and the series may have further members that aren't given here. A pair of members is compared in the methods that have both. The methods disagree on it if two put it in opposite orders, each by more than any stated margin, and it's otherwise too close to tell if one is within that margin. Signs are counted likewise. A percentage is null where the mean size is within the margin. Agreement between methods doesn't show that they're right.", "quantities": [{"quantity": "the highest saddle on the lowest way through that was found, over the free gas and the empty sheet (negative where it's no barrier to a molecule that comes from the gas), in eV", "methods_and_checks": ["Plane-wave PAW DFT in VASP 6.6.1, on a neutral, free-standing sheet. r²SCAN+rVV10 (in TaS₂ and NbS₂, rev-vdW-DF2) relaxed the minima and paths, which the learned potential PET-MAD-S 1.6 proposed, and the other functionals are single points at its structures. Energies are static, with no zero-point terms. This kind missed four of its five marks against measurements, in r²SCAN+rVV10, one of them only for want of two rates. The barriers out of bilayer silica's cage for Ar, Kr and Xe are 1% under, 11% over and 22% over those that we infer from release temperatures on Ru (Zhong et al., Adv. Funct. Mater. 29, 1806583), so their rise from Ar to Xe is 57% too steep. Ten wells on graphene are 19% deeper in all than values scaled from graphite's, and neon's twice as deep. Three wells' heights are within 4%. Of twelve measured limits on rates through perfect sheets, ten are met, and for two we have no rate. We found no measured barrier for a known vacancy, boundary or hole, so those are unchecked. The search can miss a lower path or minimum. Eight random cases were searched again, harder and from another seed: seven gave the same within 2 meV, and one a top 16% higher. In cells 1.8 times as large, three cases on graphene and h-BN had tops and wells within 7%. The other functionals are at the main one's lattice constant, so part of their spread is strain. In graphene and h-BN, RPBE gains about 0.8 eV for each Å by which the sheet's bonds lengthen in all, which can be most of a low barrier, and rev-vdW-DF2 a third of that. On the chalcogenides that turns the relaxations' noise into up to 0.01 eV, or all of helium's well. "], "members": [{"member": "H₂", "r²SCAN+rVV10": 0.164, "HSE06+D3(BJ)": 0.185, "rev-vdW-DF2": 0.206, "RPBE+D3(0)": 0.173}, {"member": "He", "r²SCAN+rVV10": 0.073, "HSE06+D3(BJ)": 0.096, "rev-vdW-DF2": 0.109, "RPBE+D3(0)": 0.116}, {"member": "CH₄", "r²SCAN+rVV10": 1.83, "HSE06+D3(BJ)": 1.9, "rev-vdW-DF2": 1.91, "RPBE+D3(0)": 2.07}, {"member": "NH₃", "r²SCAN+rVV10": 0.78, "HSE06+D3(BJ)": 0.9, "rev-vdW-DF2": 0.9, "RPBE+D3(0)": 1.01}, {"member": "H₂O", "r²SCAN+rVV10": 0.074, "HSE06+D3(BJ)": 0.242, "rev-vdW-DF2": 0.21, "RPBE+D3(0)": 0.346}, {"member": "HF", "note": "In r²SCAN+rVV10 the top lies under the free gas, so it's a barrier only to a molecule that has settled in a well.", "r²SCAN+rVV10": -0.078, "HSE06+D3(BJ)": 0.098, "rev-vdW-DF2": 0.051, "RPBE+D3(0)": 0.192}, {"member": "Ne", "r²SCAN+rVV10": 0.107, "HSE06+D3(BJ)": 0.271, "rev-vdW-DF2": 0.254, "RPBE+D3(0)": 0.326}, {"member": "CO", "note": "There is no barrier to give, as no path gave a reliable top."}, {"member": "N₂", "r²SCAN+rVV10": 0.68, "HSE06+D3(BJ)": 0.83, "rev-vdW-DF2": 0.8, "RPBE+D3(0)": 0.94}, {"member": "NO", "r²SCAN+rVV10": 0.39, "HSE06+D3(BJ)": 0.63, "rev-vdW-DF2": 0.52, "RPBE+D3(0)": 0.7}, {"member": "O₂", "r²SCAN+rVV10": 0.268, "HSE06+D3(BJ)": 0.525, "rev-vdW-DF2": 0.44, "RPBE+D3(0)": 0.617}, {"member": "H₂S", "r²SCAN+rVV10": 2.04, "HSE06+D3(BJ)": 2.02, "rev-vdW-DF2": 2.01, "RPBE+D3(0)": 2.29}, {"member": "HCl", "r²SCAN+rVV10": 1.36, "HSE06+D3(BJ)": 1.44, "rev-vdW-DF2": 1.4, "RPBE+D3(0)": 1.7}, {"member": "Ar", "r²SCAN+rVV10": 1.07, "HSE06+D3(BJ)": 1.2, "rev-vdW-DF2": 1.16, "RPBE+D3(0)": 1.44}, {"member": "CO₂", "r²SCAN+rVV10": 0.52, "HSE06+D3(BJ)": 0.81, "rev-vdW-DF2": 0.74, "RPBE+D3(0)": 0.95}, {"member": "Cl₂", "r²SCAN+rVV10": 1.5, "HSE06+D3(BJ)": 1.65, "rev-vdW-DF2": 1.58, "RPBE+D3(0)": 1.95}, {"member": "Kr", "r²SCAN+rVV10": 1.79, "HSE06+D3(BJ)": 1.86, "rev-vdW-DF2": 1.83, "RPBE+D3(0)": 2.22}, {"member": "Xe", "r²SCAN+rVV10": 3.13, "HSE06+D3(BJ)": 3.05, "rev-vdW-DF2": 3.06, "RPBE+D3(0)": 3.56}], "agreement": {"margin": 0.05, "all methods": {"on_each_member's_sign": {"agree": 16, "disagree": 1}, "on_each_pair's_order": {"agree": 127, "disagree": 4, "too_close_to_tell": 5}}, "HSE06+D3(BJ) against r²SCAN+rVV10": {"on_each_member's_sign": {"agree": 16, "disagree": 1}, "on_each_pair's_order": {"agree": 128, "disagree": 2, "too_close_to_tell": 6}, "mean_difference": 0.118, "mean_absolute_difference_as_percent_of_the_mean_size": 13.9, "mean_absolute_difference_in_changes_between_members_as_percent_of_their_mean_size": 11.4}, "rev-vdW-DF2 against r²SCAN+rVV10": {"on_each_member's_sign": {"agree": 16, "disagree": 1}, "on_each_pair's_order": {"agree": 130, "disagree": 0, "too_close_to_tell": 6}, "mean_difference": 0.0872, "mean_absolute_difference_as_percent_of_the_mean_size": 10.6, "mean_absolute_difference_in_changes_between_members_as_percent_of_their_mean_size": 8.2}, "RPBE+D3(0) against r²SCAN+rVV10": {"on_each_member's_sign": {"agree": 16, "disagree": 1}, "on_each_pair's_order": {"agree": 127, "disagree": 3, "too_close_to_tell": 6}, "mean_difference": 0.288, "mean_absolute_difference_as_percent_of_the_mean_size": 30.9, "mean_absolute_difference_in_changes_between_members_as_percent_of_their_mean_size": 13.9}}}, {"quantity": "the lowest unbonded minimum that was found at the opening before any hump of the way through, from above, over the free gas and the empty sheet (negative where it binds), in eV", "methods_and_checks": ["Plane-wave PAW DFT in VASP 6.6.1, on a neutral, free-standing sheet. r²SCAN+rVV10 (in TaS₂ and NbS₂, rev-vdW-DF2) relaxed the minima and paths, which the learned potential PET-MAD-S 1.6 proposed, and the other functionals are single points at its structures. Energies are static, with no zero-point terms. This kind missed four of its five marks against measurements, in r²SCAN+rVV10, one of them only for want of two rates. The barriers out of bilayer silica's cage for Ar, Kr and Xe are 1% under, 11% over and 22% over those that we infer from release temperatures on Ru (Zhong et al., Adv. Funct. Mater. 29, 1806583), so their rise from Ar to Xe is 57% too steep. Ten wells on graphene are 19% deeper in all than values scaled from graphite's, and neon's twice as deep. Three wells' heights are within 4%. Of twelve measured limits on rates through perfect sheets, ten are met, and for two we have no rate. We found no measured barrier for a known vacancy, boundary or hole, so those are unchecked. The search can miss a lower path or minimum. Eight random cases were searched again, harder and from another seed: seven gave the same within 2 meV, and one a top 16% higher. In cells 1.8 times as large, three cases on graphene and h-BN had tops and wells within 7%. The other functionals are at the main one's lattice constant, so part of their spread is strain. In graphene and h-BN, RPBE gains about 0.8 eV for each Å by which the sheet's bonds lengthen in all, which can be most of a low barrier, and rev-vdW-DF2 a third of that. On the chalcogenides that turns the relaxations' noise into up to 0.01 eV, or all of helium's well. "], "members": [{"member": "H₂", "r²SCAN+rVV10": -0.045, "HSE06+D3(BJ)": -0.062, "rev-vdW-DF2": -0.06, "RPBE+D3(0)": -0.079}, {"member": "He", "r²SCAN+rVV10": -0.021, "HSE06+D3(BJ)": -0.026, "rev-vdW-DF2": -0.027, "RPBE+D3(0)": -0.036}, {"member": "CH₄", "r²SCAN+rVV10": -0.131, "HSE06+D3(BJ)": -0.139, "rev-vdW-DF2": -0.113, "RPBE+D3(0)": -0.131}, {"member": "NH₃", "r²SCAN+rVV10": -0.172, "HSE06+D3(BJ)": -0.14, "rev-vdW-DF2": -0.131, "RPBE+D3(0)": -0.122}, {"member": "H₂O", "r²SCAN+rVV10": -0.201, "HSE06+D3(BJ)": -0.148, "rev-vdW-DF2": -0.15, "RPBE+D3(0)": -0.167}, {"member": "HF", "r²SCAN+rVV10": -0.227, "HSE06+D3(BJ)": -0.151, "rev-vdW-DF2": -0.195, "RPBE+D3(0)": -0.173}, {"member": "Ne", "r²SCAN+rVV10": -0.086, "HSE06+D3(BJ)": -0.036, "rev-vdW-DF2": -0.042, "RPBE+D3(0)": -0.036}, {"member": "CO", "r²SCAN+rVV10": -0.124, "HSE06+D3(BJ)": -0.136, "rev-vdW-DF2": -0.105, "RPBE+D3(0)": -0.123}, {"member": "N₂", "r²SCAN+rVV10": -0.113, "HSE06+D3(BJ)": -0.118, "rev-vdW-DF2": -0.107, "RPBE+D3(0)": -0.115}, {"member": "NO", "r²SCAN+rVV10": -0.148, "HSE06+D3(BJ)": -0.118, "rev-vdW-DF2": -0.115, "RPBE+D3(0)": -0.099}, {"member": "O₂", "r²SCAN+rVV10": -0.131, "HSE06+D3(BJ)": -0.093, "rev-vdW-DF2": -0.107, "RPBE+D3(0)": -0.099}, {"member": "H₂S", "r²SCAN+rVV10": -0.165, "HSE06+D3(BJ)": -0.208, "rev-vdW-DF2": -0.15, "RPBE+D3(0)": -0.183}, {"member": "HCl", "r²SCAN+rVV10": -0.184, "HSE06+D3(BJ)": -0.192, "rev-vdW-DF2": -0.181, "RPBE+D3(0)": -0.205}, {"member": "Ar", "r²SCAN+rVV10": -0.119, "HSE06+D3(BJ)": -0.114, "rev-vdW-DF2": -0.101, "RPBE+D3(0)": -0.1}, {"member": "CO₂", "r²SCAN+rVV10": -0.199, "HSE06+D3(BJ)": -0.171, "rev-vdW-DF2": -0.152, "RPBE+D3(0)": -0.156}, {"member": "Cl₂", "r²SCAN+rVV10": -0.227, "HSE06+D3(BJ)": -0.232, "rev-vdW-DF2": -0.222, "RPBE+D3(0)": -0.226}, {"member": "Kr", "r²SCAN+rVV10": -0.135, "HSE06+D3(BJ)": -0.156, "rev-vdW-DF2": -0.122, "RPBE+D3(0)": -0.128}, {"member": "Xe", "r²SCAN+rVV10": -0.156, "HSE06+D3(BJ)": -0.21, "rev-vdW-DF2": -0.146, "RPBE+D3(0)": -0.163}], "agreement": {"margin": 0.02, "all methods": {"on_each_member's_sign": {"agree": 18, "disagree": 0}, "on_each_pair's_order": {"agree": 93, "disagree": 9, "too_close_to_tell": 51}}, "HSE06+D3(BJ) against r²SCAN+rVV10": {"on_each_member's_sign": {"agree": 18, "disagree": 0}, "on_each_pair's_order": {"agree": 98, "disagree": 8, "too_close_to_tell": 47}, "mean_difference": 0.00744, "mean_absolute_difference_as_percent_of_the_mean_size": 19.0, "mean_absolute_difference_in_changes_between_members_as_percent_of_their_mean_size": 61.4}, "rev-vdW-DF2 against r²SCAN+rVV10": {"on_each_member's_sign": {"agree": 18, "disagree": 0}, "on_each_pair's_order": {"agree": 110, "disagree": 0, "too_close_to_tell": 43}, "mean_difference": 0.0199, "mean_absolute_difference_as_percent_of_the_mean_size": 15.5, "mean_absolute_difference_in_changes_between_members_as_percent_of_their_mean_size": 33.6}, "RPBE+D3(0) against r²SCAN+rVV10": {"on_each_member's_sign": {"agree": 18, "disagree": 0}, "on_each_pair's_order": {"agree": 104, "disagree": 4, "too_close_to_tell": 45}, "mean_difference": 0.0135, "mean_absolute_difference_as_percent_of_the_mean_size": 16.9, "mean_absolute_difference_in_changes_between_members_as_percent_of_their_mean_size": 51.5}}}]}